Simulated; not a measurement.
{"formula": "Rb4LiNp3S8", "space_group": "R-3m", "property": "relaxed structure and formation energy", "method": {"name": "r²SCAN+rVV10", "program": "dft", "known_error": "On compounds of Pa to Cm in our tests, with or without rVV10, it missed over 50 measured formation enthalpies by 0.07 to 0.08 eV per atom and 147 volumes by 2.2% on average."}, "notes": ["A learned potential took the relaxation's first steps, and DFT finished it. No distortion of lower symmetry was looked for, except any that an order of spins or orbitals brings, so the crystal may be unstable against one.", "The values with spin–orbit coupling rest on a further run, with no atom moved and the spins started along c. All the others leave it out. With Pa to Cm we haven't tested the coupling's effect on the formation energy against measurement, and it can differ much between functionals and between programs.", "The hull is built from a list of measured and predicted phases of these elements, in the same method. Most of those were relaxed by a learned potential and then loosely by DFT, which in a few left the potential's cell as it was.", "In our tests the cohesive energies of Th to Cm missed by up to 1 eV per atom.", "The states at the Fermi level are averaged over about 0.1 eV.", "A label such as Rb1 counts that element's sites, in the structure's order.", "The formation energy is relative to bcc Rb, bcc Li, α-Np and orthorhombic S₈.", "Our list of phases has no other structure of this formula, so none was compared.", "A partly filled 5f shell has several states in r²SCAN, and a calculation can end in one that is up to 0.1 eV per atom above the lowest, with another gap and another ranking of the magnetic orders.", "The moments on neptunium are the spins alone, without the orbital moment, which opposes the spin and is usually as large or larger. The real moments on neptunium, and their order, may be quite different, or they may vanish.", "Neptunium has no stable isotope, so this crystal is radioactive.", "Its two gaps alone don't show whether spin–orbit coupling has inverted the bands.", "r²SCAN+rVV10 can give a metal moments that are too large, or that the real one lacks, and can choose the wrong order."], "caution": "Some of these results are doubtful; see the notes after them.", "values": {"formation_energy_eV_per_atom": -1.765, "energy_above_hull_meV_per_atom": 22, "cohesive_energy_eV_per_atom": 4.53, "band_gap_eV": 0.0, "states_at_fermi_level_per_eV_per_atom": 0.27, "unenhanced_sommerfeld_coefficient_mJ_per_K2_per_mol_of_atoms": 0.64, "density_g_per_cm3": 5.0, "volume_Å3_per_atom": 27.3, "magnetic_order": "ferromagnetic", "kind_of_order_is_decided_in_this_method": false, "net_moment_μB_per_formula_unit": 10.0, "formation_energy_with_spin_orbit_eV_per_atom": -1.753, "band_gap_with_spin_orbit_eV": 0.06, "dimensions_of_bonding": 3, "is_polar": false, "nearest_neighbours_Å": {"Np–S": 2.73, "Li–S": 2.82, "Rb–S": 3.27}, "neighbours": {"Rb1": "6 S at 3.27 Å", "Rb2": "6 S (2 at 3.29 and 4 at 3.35 Å) [RbS₆ octahedron, angles 76 to 104°]", "Li": "6 S at 2.82 Å [LiS₆ octahedron, angles 84 to 96°]", "Np": "6 S (4 at 2.73 and 2 at 2.79 Å) [NpS₆ octahedron, angles 85 to 95°]", "S1": "3 Np at 2.79 Å and 3 Rb at 3.29 Å", "S2": "2 Np at 2.73 Å, 1 Li at 2.82 Å and 3 Rb (1 at 3.27 and 2 at 3.35 Å)"}, "lowest_mixture_of_other_formulas": [{"formula": "Rb2NpS3", "space_group": "C2/m", "share_of_atoms": 0.375, "formation_energy_eV_per_atom": -1.73, "structure_is_from": "Alexandria"}, {"formula": "RbLiNpS3", "space_group": "Cmcm", "share_of_atoms": 0.375, "formation_energy_eV_per_atom": -1.751, "structure_is_from": "OQMD"}, {"formula": "RbNpS2", "space_group": "R-3m", "share_of_atoms": 0.25, "formation_energy_eV_per_atom": -1.922, "structure_is_from": "Alexandria"}], "energy_above_that_mixture_meV_per_atom": 22}, "structure": {"cell": {"a": 8.165, "c": 22.693}, "sites": [["Rb", "3a", 0, 0, 0], ["Rb", "9e", 0.5, 0, 0], ["Li", "3b", 0, 0, 0.5], ["Np", "9d", 0.5, 0, 0.5], ["S", "6c", 0, 0, 0.2324], ["S", "18h", 0.1614, 0.8386, 0.1033]], "relaxed_in": "r²SCAN+rVV10", "before_relaxation": {"source": "a calculated one from the Alexandria database", "space_group": "R-3m", "cell": {"a": 8.19, "c": 22.832}, "sites": [["Rb", "3a", 0, 0, 0], ["Rb", "9e", 0.5, 0, 0], ["Li", "3b", 0, 0, 0.5], ["Np", "9d", 0.5, 0, 0.5], ["S", "6c", 0, 0, 0.2304], ["S", "18h", 0.1602, 0.8398, 0.1046]]}}, "notes_on_the_results": {"notes": ["Through its 6 S, Li shares edges with 6 Np. Through its 6 S, Np shares edges with 2 Li and 4 Np. That count leaves out Rb.", "The magnetic order is undecided, since the lowest states are too close to rank with confidence.", "Any gap is under 0.05 eV. Its Fermi level lies about 0.2 eV above a gap of about 0.3 eV, with 1 electron between them for every 16 atoms. r²SCAN puts the filled 5f levels of neptunium too high and the empty ones too low, which can close a gap, and then makes its magnetic order unreliable."]}, "run_times": {"relaxation_and_ground_state": ["The learned potential PET-OMat, first guess at the structure, which DFT may not use (16 atoms): 7 s on 4 vCPUs (AMD EPYC).", "r²SCAN+rVV10 single point (16 atoms, 25 k-points, spin-polarised): 3.5 min on 4 vCPUs (Intel Xeon).", "r²SCAN+rVV10 single point, 8 runs (spin-polarised, light settings): from 48 s (16 atoms, 98 k-points) to 25 min (64 atoms, 64 k-points) on 16 vCPUs, summing to 45 min.", "r²SCAN+rVV10 single point (16 atoms, 448 k-points, spin-polarised): 15 min on 32 vCPUs (Intel Xeon).", "r²SCAN+rVV10 relaxation, 11 runs (spin-polarised): from 4.7 min (16 atoms, 108 k-points, 6 steps) to 2.9 h (32 atoms, 256 k-points, 2 steps) on 16 vCPUs (Intel Xeon), summing to 8.2 h.", "r²SCAN+rVV10 relaxation, 3 runs (spin-polarised): from 24 min (16 atoms, 108 k-points, 7 steps) to 2.2 h (64 atoms, 128 k-points, 2 steps) on 32 vCPUs (Intel Xeon), summing to 3.2 h.", "r²SCAN+rVV10 relaxation, with its SCF unconverged (64 atoms, 128 k-points, spin-polarised): 38 min on 32 vCPUs (Intel Xeon).", "r²SCAN+rVV10 relaxation, with its SCF unconverged (32 atoms, 256 k-points, spin-polarised): 2.5 h on 16 vCPUs (Intel Xeon).", "r²SCAN+rVV10 relaxation, out of memory (32 atoms, 256 k-points, spin-polarised): 6 s on 32 vCPUs (Intel Xeon).", "r²SCAN+rVV10 single point with band energies, 3 runs (16 atoms, 8×8×8 k-mesh, spin-polarised): from 2.6 min (bands at 66 k-points) to 5.3 min (bands at 38 k-points) on 16 vCPUs (Intel Xeon), summing to 11 min.", "r²SCAN+rVV10 single point with density of states (16 atoms, 50 k-points, 400-point k-mesh for the density of states, spin-polarised): 1.8 min on 16 vCPUs (Intel Xeon).", "r²SCAN+rVV10+SOC single point with density of states (16 atoms, 50 k-points, 400-point k-mesh for the density of states): 7.3 min on 16 vCPUs (Intel Xeon).", "r²SCAN+rVV10+SOC single point with band energies, 2 runs (16 atoms, 50 k-points): 5.9 min (bands at 16 k-points) and 7.9 min (with a search for the band edges over many further k-points) on 16 vCPUs (Intel Xeon).", "Together these used 322 vCPU-hours."]}}